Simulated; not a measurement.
{"material": "amorphous SiO₂/largely crystalline HfO₂ with an oxide layer of 75% Al and 25% Sc", "family": "dipole layers between amorphous silica and largely crystalline hafnia", "design": {"dopant": "Sc", "codopant": "Al", "share": 75}, "added_cations_1e14_per_cm2": {"Al": 5.44, "Sc": 1.81}, "method": "Learned potentials made this structure. NEP89 quenched the two films, and PET-MAD relaxed them, and then, with every mass set to 25 u, melted the middle of the stack at 5000 K, held it at 3200 K for 4.5 ps, cooled it to 1400 K in 9 ps and then to 100 K, and relaxed it. r²SCAN at 500 eV (PAW, Γ point, dipole correction) then relaxed it for up to 12 steps, towards 0.12 eV/Å. Atoms tagged 0 stayed where the potentials put them, and those tagged 2 moved as one body. The undoped stacks' and crystalline oxides' values were calculated beforehand in the DFT code, with the same PAW files. A threshold shift is the vacuum step of a blank, which is the same stack with a layer of HfO₂, less this stack's.", "check_against_measurements": "This method missed its check: for six elements, differences between mean shifts were 0.32 V off, where 0.25 was allowed and predicting no change gives 0.44. That supports a large change's direction, and not its size. The other quantities are unchecked. Measured with Al alone, in other stacks: +40 mV for each 10¹⁴/cm² (Suarez-Segovia et al., IEEE Electron Device Letters), and +0.12 V for 0.56 nm of its oxide (Zheng et al., IEEE Transactions on Electron Devices, 2022). Measured with Sc alone, in other stacks: −0.05 V for a whole film of its oxide, with fixed charge taken out (Adachi et al., ECS Transactions 11(4), 157, 2007).", "limits": "There is no silicon channel, gate metal or fixed charge, and the layer was put at the interface by hand. The potentials have no explicit long-range electrostatics. PET-MAD's energies favour large dipoles more than r²SCAN's do, so it probably exaggerates differences between layers. The slab's free faces can set its gap. The melt's height is fixed by an assumed volume for each oxide, which the added thickness mostly repeats.", "note": "This is one small glass. Its step scatters from glass to glass by 0.6 to 1.2 V, depending on the layer, so only the mean of many is a prediction. A state's shares are as the DFT code divides it among the atoms, and another division would give other shares.", "zero_of_the_shifts": "The blank only adds HfO₂ to HfO₂, which should shift nothing, yet its vacuum step lies 0.26 ± 0.05 V from that of the stack with no layer, for an unknown cause. So the zero of these shifts is unsure by about that much, and those from the blank were mostly more negative than the measured ones.", "threshold_shift_of_all_cells_V": {"mean": 0.098, "standard_error": 0.076, "cells": 128, "mean_from_the_stack_with_no_layer": 0.363}, "r2SCAN": {"vacuum_step_hafnia_less_silica_eV": -1.51, "slab_gap_eV": 3.968, "highest_filled_state_shares": {"O": 0.94, "Si": 0.0, "Hf": 0.05, "Al": 0.0, "Sc": 0.01}, "lowest_empty_state_shares": {"O": 0.39, "Si": 0.0, "Hf": 0.61, "Al": 0.0, "Sc": 0.0}, "threshold_shift_V": -0.074, "largest_force_left_eV_per_angstrom": 0.047, "dopants": {"Al": {"effective_coordination_number": 4.11, "oxygen_bond_angstrom": 1.8, "share_of_its_oxygens_on_Si": 0.33, "share_of_its_oxygens_on_Hf": 0.71}, "Sc": {"effective_coordination_number": 3.69, "oxygen_bond_angstrom": 2.024, "share_of_its_oxygens_on_Si": 0.22, "share_of_its_oxygens_on_Hf": 0.78}}, "Si_O_Si_bridges": 42, "oxygens_on_one_Si": 12, "O_O_bonds": 0}, "structure_from_the_learned_potentials": {"cell_angstrom": [10.5, 10.5, 29.0], "elements": "O O Si O O O O Si O O O Si O O O Si O Si Si O O O O O O O Si O Si Si O O O Si O O Si O Si O Si O O O O Si O O Si O Si O O O O Si O O Si O O Si Si O O Si Si O Si Si O O O Hf O Hf O Hf Hf Hf Hf Hf O O O O O Hf O O O O O O O Hf O Hf O Hf O Hf O O Hf O Hf O Hf O O O Hf O O O O Hf O O O O O Hf O Hf Hf O O O Hf O Hf O O O O Hf O Hf O O O O O Al O O Al O O Sc Sc Al Al O O O Al Al O O O O", "tags": "01110110011110011111010011011001010100000110011000001100011110110000110111122212122222121112121122212221112212111122212212121121121111112222212111111111111111111111", "positions_angstrom": [[8.967, 6.445, 8.488], [9.738, 3.123, 12.316], [2.575, 3.248, 11.892], [4.75, 7.027, 9.854], [9.405, 0.626, 8.374], [9.294, 5.986, 12.706], [9.071, 4.809, 10.492], [9.169, 3.607, 6.619], [5.308, 5.463, 5.66], [5.309, 5.036, 11.766], [0.078, 0.786, 12.87], [9.005, 7.537, 12.197], [0.908, 10.17, 10.348], [7.286, 8.563, 8.251], [1.901, 3.538, 7.901], [1.436, 3.604, 16.267], [9.066, 0.793, 10.817], [2.011, 4.335, 9.302], [9.891, 10.402, 9.739], [3.496, 9.383, 10.129], [4.008, 9.13, 7.74], [3.607, 4.731, 9.464], [6.119, 5.39, 8.093], [0.86, 5.498, 9.161], [2.279, 9.364, 12.563], [7.944, 1.273, 13.122], [3.455, 10.267, 8.736], [7.477, 4.137, 12.56], [1.27, 8.916, 11.373], [6.698, 5.622, 6.541], [3.082, 10.198, 5.578], [1.975, 7.58, 10.632], [2.336, 0.606, 7.912], [9.305, 1.518, 12.267], [7.866, 4.524, 6.194], [5.643, 0.455, 18.358], [9.377, 0.523, 6.747], [7.292, 7.122, 6.185], [1.704, 3.716, 6.298], [3.676, 7.601, 5.445], [1.979, 0.696, 6.317], [7.455, 7.963, 16.04], [8.445, 8.41, 13.462], [3.804, 6.419, 7.625], [4.608, 0.813, 9.259], [4.177, 5.72, 12.683], [5.311, 0.377, 11.837], [8.884, 2.026, 6.294], [8.414, 7.812, 9.162], [9.402, 3.874, 8.204], [4.685, 5.792, 8.816], [0.396, 0.261, 6.169], [1.546, 3.506, 10.635], [2.875, 4.79, 12.391], [2.661, 4.949, 5.735], [9.754, 5.168, 9.109], [0.123, 4.007, 5.936], [2.317, 2.423, 13.288], [6.053, 3.612, 12.068], [6.118, 2.651, 10.735], [8.096, 7.534, 10.795], [7.172, 8.71, 6.618], [8.944, 4.522, 12.056], [4.989, 8.753, 17.014], [8.358, 9.813, 6.248], [4.127, 9.036, 6.124], [3.829, 6.07, 6.042], [2.122, 2.226, 5.741], [3.569, 7.84, 10.592], [4.947, 1.475, 10.706], [5.762, 9.239, 5.952], [9.613, 8.862, 9.314], [1.081, 2.852, 17.646], [8.751, 2.798, 19.326], [3.402, 9.396, 19.749], [3.774, 9.406, 22.02], [0.272, 5.525, 23.5], [2.021, 1.57, 23.124], [1.669, 9.242, 16.004], [7.269, 4.162, 22.03], [5.349, 5.244, 18.87], [2.022, 6.822, 23.128], [9.012, 5.572, 21.549], [7.274, 7.97, 23.555], [9.01, 0.321, 21.537], [0.272, 7.968, 23.551], [1.494, 0.045, 17.538], [0.271, 4.159, 22.026], [2.534, 0.583, 14.976], [4.452, 5.88, 14.228], [7.138, 10.396, 15.371], [5.524, 8.292, 21.74], [8.526, 2.319, 17.356], [2.021, 5.571, 21.545], [0.519, 9.286, 19.922], [8.91, 9.214, 15.223], [7.269, 2.717, 23.553], [7.271, 9.408, 22.021], [9.018, 3.046, 21.737], [9.318, 5.85, 19.518], [9.021, 8.292, 21.736], [0.27, 9.407, 22.022], [7.266, 0.275, 23.495], [3.37, 1.606, 19.498], [6.105, 0.791, 13.631], [2.012, 7.763, 17.45], [9.017, 1.571, 23.123], [5.52, 3.045, 21.739], [1.815, 0.564, 19.442], [5.523, 5.574, 21.547], [1.248, 5.256, 16.293], [8.994, 7.858, 18.798], [10.301, 1.345, 16.992], [10.226, 1.22, 19.191], [3.773, 0.272, 23.494], [2.023, 3.042, 21.734], [0.272, 2.715, 23.546], [9.041, 9.798, 19.3], [5.519, 0.322, 21.535], [3.772, 7.966, 23.551], [5.122, 1.514, 15.364], [2.022, 8.292, 21.736], [10.272, 4.123, 19.889], [5.523, 6.821, 23.133], [4.216, 4.024, 19.955], [5.276, 2.079, 19.668], [5.519, 1.568, 23.124], [5.141, 9.328, 14.098], [4.092, 6.968, 19.437], [0.263, 0.274, 23.493], [5.35, 8.803, 18.916], [0.468, 2.604, 15.31], [2.245, 7.595, 19.493], [7.588, 4.556, 19.681], [0.05, 0.024, 15.303], [6.526, 6.985, 18.564], [7.268, 5.525, 23.511], [9.02, 6.822, 23.132], [3.768, 2.714, 23.553], [3.772, 4.158, 22.027], [2.019, 0.319, 21.541], [5.829, 3.146, 18.06], [3.771, 5.524, 23.502], [4.506, 5.511, 17.171], [10.412, 8.275, 11.93], [3.559, 2.12, 14.782], [7.314, 1.798, 20.061], [2.833, 7.994, 14.931], [5.989, 8.992, 15.638], [9.134, 5.859, 17.408], [4.005, 7.376, 12.193], [6.439, 1.574, 16.943], [3.309, 5.985, 15.824], [1.085, 1.295, 14.15], [7.916, 7.175, 17.515], [5.344, 2.74, 13.254], [2.956, 3.527, 15.68], [7.15, 9.365, 19.898], [0.378, 6.607, 17.146], [3.596, 8.674, 13.503], [10.429, 7.992, 15.987], [9.012, 10.153, 17.356], [3.651, 2.343, 11.128], [0.699, 6.392, 18.981]]}, "structure_after_r2SCAN": {"cell_angstrom": [10.5, 10.5, 29.0], "elements": "O O Si O O O O Si O O O Si O O O Si O Si Si O O O O O O O Si O Si Si O O O Si O O Si O Si O Si O O O O Si O O Si O Si O O O O Si O O Si O O Si Si O O Si Si O Si Si O O O Hf O Hf O Hf Hf Hf Hf Hf O O O O O Hf O O O O O O O Hf O Hf O Hf O Hf O O Hf O Hf O Hf O O O Hf O O O O Hf O O O O O Hf O Hf Hf O O O Hf O Hf O O O O Hf O Hf O O O O O Al O O Al O O Sc Sc Al Al O O O Al Al O O O O", "tags": "01110110011110011111010011011001010100000110011000001100011110110000110111122212122222121112121122212221112212111122212212121121121111112222212111111111111111111111", "positions_angstrom": [[8.967, 6.445, 8.488], [9.622, 3.068, 12.319], [2.47, 3.154, 11.919], [4.674, 7.024, 9.871], [9.405, 0.626, 8.374], [9.276, 5.966, 12.707], [9.095, 4.796, 10.492], [9.169, 3.607, 6.619], [5.308, 5.463, 5.66], [5.192, 5.066, 11.828], [-0.077, 0.703, 12.81], [8.925, 7.502, 12.185], [0.82, 10.215, 10.371], [7.286, 8.563, 8.251], [1.901, 3.538, 7.901], [1.048, 3.551, 16.271], [8.903, 0.768, 10.795], [2.002, 4.321, 9.307], [9.814, 10.415, 9.753], [3.448, 9.387, 10.128], [4.008, 9.13, 7.74], [3.601, 4.718, 9.463], [6.119, 5.39, 8.093], [0.86, 5.498, 9.161], [2.16, 9.384, 12.54], [7.83, 1.222, 13.17], [3.455, 10.267, 8.736], [7.412, 4.212, 12.473], [1.156, 8.934, 11.359], [6.698, 5.622, 6.541], [3.082, 10.198, 5.578], [1.866, 7.621, 10.581], [2.336, 0.606, 7.912], [9.148, 1.469, 12.255], [7.866, 4.524, 6.194], [5.215, 0.441, 18.318], [9.377, 0.523, 6.747], [7.292, 7.122, 6.185], [1.704, 3.716, 6.298], [3.676, 7.601, 5.445], [1.979, 0.696, 6.317], [7.082, 7.929, 15.986], [8.256, 8.343, 13.415], [3.804, 6.419, 7.625], [4.608, 0.813, 9.259], [4.015, 5.687, 12.723], [5.351, 0.38, 11.775], [8.884, 2.026, 6.294], [8.414, 7.812, 9.162], [9.402, 3.874, 8.204], [4.685, 5.792, 8.816], [0.396, 0.261, 6.169], [1.517, 3.453, 10.61], [2.761, 4.693, 12.43], [2.661, 4.949, 5.735], [9.754, 5.168, 9.109], [0.123, 4.007, 5.936], [2.14, 2.336, 13.321], [5.991, 3.657, 12.033], [6.005, 2.739, 10.67], [8.053, 7.497, 10.77], [7.172, 8.71, 6.618], [8.912, 4.511, 12.044], [4.613, 8.744, 16.966], [8.358, 9.813, 6.248], [4.127, 9.036, 6.124], [3.829, 6.07, 6.042], [2.122, 2.226, 5.741], [3.473, 7.838, 10.585], [4.914, 1.495, 10.693], [5.762, 9.239, 5.952], [9.598, 8.863, 9.328], [0.62, 2.813, 17.639], [8.326, 2.743, 19.297], [2.947, 9.358, 19.693], [3.324, 9.369, 21.971], [-0.178, 5.488, 23.451], [1.571, 1.533, 23.075], [1.3, 9.175, 15.992], [6.819, 4.125, 21.981], [4.926, 5.212, 18.851], [1.572, 6.785, 23.079], [8.562, 5.535, 21.5], [6.824, 7.933, 23.506], [8.56, 0.285, 21.488], [-0.178, 7.931, 23.502], [1.067, -0.015, 17.511], [-0.178, 4.122, 21.977], [2.177, 0.502, 15.055], [4.199, 5.886, 14.279], [6.822, 10.377, 15.368], [5.075, 8.255, 21.69], [8.111, 2.26, 17.326], [1.571, 5.534, 21.496], [0.084, 9.228, 19.878], [8.571, 9.163, 15.19], [6.819, 2.68, 23.504], [6.821, 9.371, 21.972], [8.568, 3.009, 21.688], [8.874, 5.804, 19.471], [8.571, 8.255, 21.687], [-0.179, 9.37, 21.973], [6.816, 0.238, 23.446], [2.934, 1.565, 19.476], [5.933, 0.821, 13.606], [1.631, 7.684, 17.414], [8.567, 1.534, 23.074], [5.07, 3.008, 21.69], [1.387, 0.52, 19.402], [5.073, 5.537, 21.498], [0.857, 5.197, 16.259], [8.554, 7.806, 18.748], [9.887, 1.288, 16.947], [9.788, 1.167, 19.156], [3.323, 0.235, 23.444], [1.573, 3.006, 21.685], [-0.178, 2.678, 23.497], [8.614, 9.737, 19.253], [5.069, 0.286, 21.486], [3.322, 7.93, 23.502], [4.803, 1.508, 15.302], [1.572, 8.255, 21.687], [9.837, 4.087, 19.848], [5.073, 6.784, 23.084], [3.77, 3.994, 19.914], [4.834, 2.05, 19.626], [5.07, 1.531, 23.074], [4.856, 9.322, 14.074], [3.674, 6.943, 19.422], [-0.186, 0.238, 23.444], [4.921, 8.768, 18.873], [0.135, 2.538, 15.274], [1.816, 7.538, 19.467], [7.144, 4.522, 19.64], [-0.313, -0.03, 15.257], [6.1, 6.951, 18.5], [6.818, 5.488, 23.462], [8.57, 6.786, 23.083], [3.318, 2.678, 23.504], [3.322, 4.122, 21.978], [1.569, 0.283, 21.492], [5.404, 3.127, 18.03], [3.322, 5.488, 23.453], [4.061, 5.495, 17.171], [10.315, 8.282, 11.954], [3.182, 2.001, 14.907], [6.873, 1.777, 20.038], [2.486, 7.949, 14.9], [5.649, 8.99, 15.617], [8.717, 5.8, 17.362], [3.811, 7.324, 12.202], [6.055, 1.57, 16.928], [2.921, 5.97, 15.79], [0.802, 1.234, 14.15], [7.495, 7.112, 17.455], [5.379, 2.752, 13.218], [2.587, 3.427, 15.764], [6.712, 9.327, 19.845], [-0.026, 6.54, 17.115], [3.354, 8.599, 13.519], [10.056, 7.93, 15.971], [8.633, 10.093, 17.318], [3.571, 2.24, 11.206], [0.264, 6.349, 18.945]]}, "run_times": ["melt and quench of 2 cells with the learned potential PET-MAD, 64 runs (164 atoms): 2,439 to 7,395 s each on 4 vCPUs (AMD EPYC, Intel Xeon).", "r²SCAN relaxation, 128 runs (164 atoms): 96 to 941 s each on 16 vCPUs (AMD EPYC, Intel Xeon).", "HSE06 single point, 4 runs (164 atoms): 360 to 808 s each on 16 vCPUs (AMD EPYC, Intel Xeon)."]}